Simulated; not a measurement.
{"formula": "LaIrSe3", "space_group": "Pnma", "property": "relaxed structure and formation energy", "method": {"name": "r²SCAN", "program": "dft", "known_error": "On compounds other than oxides and halides in our tests, it missed measured formation enthalpies by 0.06 eV per atom and volumes by 1.6% on average. Its competing phases and elements may have used any of our builds. Put on one zero, their energies agreed within 0.13 meV per atom in nine of ten, but about one magnetic run in fifty ended in another state."}, "notes": ["A learned potential took the relaxation's first steps, and DFT finished it. No distortion of lower symmetry was looked for, except any that an order of spins or orbitals brings, so the crystal may be unstable against one.", "The values with spin–orbit coupling rest on a further run, with no atom moved. All the others leave it out.", "The hull is built from a list of measured and predicted phases of these elements, in the same method. Most of those were relaxed by a learned potential and then loosely by DFT, which in a few left the potential's cell as it was.", "In our tests the cohesive energies of 22 transition metals missed by 0.4 eV per atom on average, and a compound carries its elements' errors in proportion.", "A label such as Se1 counts that element's sites, in the structure's order.", "The formation energy is relative to double hcp La, fcc Ir and trigonal Se.", "Our list of phases has no other structure of this formula, so none was compared."], "structure": {"cell": {"a": 8.265, "b": 3.998, "c": 13.565}, "sites": [["La", "4c", 0.1096, 0.25, 0.1705], ["Ir", "4c", 0.3253, 0.25, 0.9526], ["Se", "4c", 0.0045, 0.25, 0.4009], ["Se", "4c", 0.1764, 0.25, 0.7893], ["Se", "4c", 0.3465, 0.25, 0.5006]], "relaxed_in": "r²SCAN", "before_relaxation": {"source": "a calculated one from the Open Quantum Materials Database", "space_group": "Pnma", "cell": {"a": 8.254, "b": 4.019, "c": 13.516}, "sites": [["La", "4c", 0.1157, 0.25, 0.1707], ["Ir", "4c", 0.3225, 0.25, 0.9529], ["Se", "4c", 0.0065, 0.25, 0.4009], ["Se", "4c", 0.1702, 0.25, 0.789], ["Se", "4c", 0.3508, 0.25, 0.4998]]}}, "values": {"formation_energy_eV_per_atom": -1.335, "energy_above_hull_meV_per_atom": 26, "cohesive_energy_eV_per_atom": 5.06, "band_gap_eV": 0.74, "gap_is_direct": false, "least_direct_gap_eV": 0.78, "density_g_per_cm3": 8.42, "volume_Å3_per_atom": 22.41, "magnetic_order": "none", "formation_energy_with_spin_orbit_eV_per_atom": -1.331, "band_gap_with_spin_orbit_eV": 0.71, "least_direct_gap_with_spin_orbit_eV": 0.71, "dimensions_of_bonding": 3, "is_polar": false, "nearest_neighbours_Å": {"Ir–Se": 2.48, "La–Se": 3.07}, "neighbours": {"La": "9 Se at 3.07 to 3.40 Å, 1 Ir at 3.45 Å and 2 La at 4.00 Å", "Ir": "6 Se (1 at 2.48, 1 at 2.53 and 4 at 2.54 Å) and 1 La at 3.45 Å [IrSe₆ octahedron, angles 76 to 104°]", "Se1": "3 Ir (1 at 2.48 and 2 at 2.54 Å) and 2 La at 3.24 and 3.40 Å", "Se2": "1 Ir at 2.53 Å and 4 La (2 at 3.12 and 2 at 3.14 Å)", "Se3": "2 Ir at 2.54 Å (104° apart) and 3 La (2 at 3.07 and 1 at 3.18 Å)"}, "shortest_distances_of_other_pairs_Å": {"Ir–Ir": 3.74}, "lowest_mixture_of_other_formulas": [{"formula": "La2Se3", "space_group": "Pnma", "share_of_atoms": 0.5, "formation_energy_eV_per_atom": -2.348, "structure_is_by_analogy": true}, {"formula": "IrSe2", "space_group": "Pnma", "share_of_atoms": 0.45, "formation_energy_eV_per_atom": -0.416, "structure_is_from": "the Materials Project"}, {"formula": "Ir", "share_of_atoms": 0.05}], "energy_above_that_mixture_meV_per_atom": 26}, "notes_on_the_results": {"notes": ["Through its 9 Se, La shares faces with 4 La and 1 Ir, edges with 2 La and 4 Ir, and corners with 4 La and 5 Ir. Through its 6 Se, Ir shares a face with 1 La, edges with 4 La and 4 Ir, and corners with 5 La.", "No moments survive from a start with parallel spins.", "The band gap is indirect, from a point near k = (0.25, 0, 0.22) to Γ. At their nearest, the two edges' k-points lie 0.22 Å⁻¹ apart. The least direct gap lies at Γ. Here k is in the reciprocal axes of the conventional cell.", "At its size, the gap in r²SCAN is typically 20 to 40% too narrow, by our tests, and can be under half the real one."]}, "run_times": {"relaxation_and_ground_state": ["The learned potential PET-MAD, first guess at the structure, which DFT may not use (20 atoms): 10 s on 4 vCPUs (Intel Xeon).", "r²SCAN single point, 4 runs (20 atoms): from 16 s (30 k-points) to 37 s (24 k-points, spin-polarised) on 4 vCPUs (AMD EPYC), summing to 1.9 min.", "r²SCAN relaxation (20 atoms, 48 k-points, 6 steps): 18 s on 16 vCPUs (AMD EPYC).", "r²SCAN single point with band energies, 2 runs (20 atoms, 60 k-points): 12 s (bands at 14 k-points) and 27 s (bands at 88 k-points) on 16 vCPUs (AMD EPYC).", "r²SCAN+SOC single point with band energies (20 atoms, 30 k-points, bands at 12 k-points): 35 s on 16 vCPUs (AMD EPYC).", "Together these used 33 vCPU-minutes."]}}